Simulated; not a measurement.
{"material": "WTeS on MoTeSe", "family": "stacked monolayers of transition-metal dichalcogenides", "design": {"first": "MoTeSe", "second": "WTeS"}, "what": "The band offsets of one monolayer on another. The barrier for an electron is the second sheet's conduction edge less the first's, and for a hole the first's valence edge less the second's. Where a sheet's two faces are of different elements, the one named last faces the other sheet. A polar sheet's free structure may be given either way up. No sheet's stability was tested. Structures are Cartesian, in Å.", "method": "Each free sheet is relaxed in r²SCAN+rVV10 within its structure type, after a rough relaxation in PBEsol. Its band edges against the vacuum are HSE06's, with r²SCAN's shift by spin–orbit coupling. A slightly strained common cell, relaxed in r²SCAN+rVV10, adds the dipole that joining makes. It stands for a twisted or incommensurate stack, on which the spacing and binding depend. The sheets' mixing of states and screening of each other are left out, as are excitons, and an alloy is one ordered cell. All is in VASP, without spin polarisation.", "check_against_measurements": {"summary": "Five measured barriers for electrons, all between dichalcogenides of Mo, W or Pt, were missed by 0.07 eV on average, and the difference between two that share a sheet by 0.13 eV, against 0.29 for predicting no change. Three are differences of excitons' energies that neglect their binding, so are probably too small (Baranowski 2017, Catanzaro 2023, Zhao 2024), one is converted from a valence offset (Li 2021, with Goryca 2019's gaps), and the only one from tunnelling spectra was missed by 0.26 eV (Zhang 2025). No polar sheet, no sheet of Zr, Hf or Pd, and no gap or binding energy was checked.", "properties": {"barrier for electrons": {"bar": "missed, with only five measured junctions and four independent changes, where it asks for six of each (their error in a change was 0.13 eV, against 0.29 for predicting none)", "least_change_taken_as_resolved": "0.3 eV"}}, "failed": {"barrier for holes": "an error in a change of 1.12 eV, against a bar of 0.35 and 1.07 for predicting no change, mostly through three doubtful measurements among nine"}}, "caution": "Some of these results are doubtful; see the notes after them.", "first": {"name": "MoTeSe", "formula": "MoTeSe", "structure_type": "trigonal prisms, like MoS₂", "edges_against_the_facing_vacuum_eV": {"r2SCAN": {"valence": -5.721, "conduction": -4.343}, "HSE06": {"valence": -5.924, "conduction": -4.208}, "HSE06_with_spin_orbit_shift": {"valence": -5.808, "conduction": -4.215}}, "edges_in_this_cell's_zone": ["K", "K"], "gap_eV": 1.592, "least_direct_gap_eV": 1.592, "vacuum_rise_from_far_to_facing_side_eV": 0.82, "before_relaxing": {"symbols": ["Se", "Mo", "Te"], "cell": [[3.3536, 0.0, 0.0], [-1.6768, 2.904303, 0.0], [0.0, 0.0, 17.613473]], "positions": [[-0.0, 1.936202, 7.0], [0.0, 0.0, 8.674731], [-0.0, 1.936202, 10.613473]]}, "relaxed": {"symbols": ["Se", "Mo", "Te"], "cell": [[3.423682, 0.0, 0.0], [-1.711841, 2.964995, 0.0], [0.0, 0.0, 17.458476]], "positions": [[-0.0, 1.976664, 7.0], [-0.0, 0.0, 8.606471], [-0.0, 1.976664, 10.458476]]}}, "second": {"name": "WTeS", "formula": "WTeS", "structure_type": "trigonal prisms, like MoS₂", "edges_against_the_facing_vacuum_eV": {"r2SCAN": {"valence": -5.868, "conduction": -4.512}, "HSE06": {"valence": -6.12, "conduction": -4.383}, "HSE06_with_spin_orbit_shift": {"valence": -6.078, "conduction": -4.428}}, "edges_in_this_cell's_zone": ["0.06 Å⁻¹ from Γ", "K"], "gap_eV": 1.649, "least_direct_gap_eV": 1.746, "vacuum_rise_from_far_to_facing_side_eV": 1.481, "before_relaxing": {"symbols": ["S", "W", "Te"], "cell": [[3.1702, 0.0, 0.0], [-1.5851, 2.745474, 0.0], [0.0, 0.0, 17.635568]], "positions": [[0.0, 1.830316, 7.0], [0.0, 0.0, 8.583144], [0.0, 1.830316, 10.635568]]}, "relaxed": {"symbols": ["S", "W", "Te"], "cell": [[3.349885, 0.0, 0.0], [-1.674943, 2.901086, 0.0], [0.0, 0.0, 17.371237]], "positions": [[-0.0, 1.934057, 7.0], [-0.0, 0.0, 8.476005], [-0.0, 1.934057, 10.371237]]}}, "alignment": "type II, with electrons in WTeS and holes in MoTeSe, 1.41 eV apart", "barriers_from_first_into_second_eV": {"electron": -0.179, "hole": 0.236}, "stack": {"principal_strains": [[-0.0107, -0.0107], [0.0111, 0.0111]], "spacing_A": 3.424, "rigid_binding_meV_per_A2": 17.66, "rise_of_second_sheet_by_the_dipole_eV": 0.034, "before_relaxing": {"symbols": ["Se", "Mo", "Te", "Se", "Mo", "Te", "Se", "Mo", "Te", "Se", "Mo", "Te", "Se", "Mo", "Te", "Se", "Mo", "Te", "Se", "Mo", "Te", "S", "W", "Te", "S", "W", "Te", "S", "W", "Te", "S", "W", "Te", "S", "W", "Te", "S", "W", "Te", "S", "W", "Te"], "cell": [[8.961118, 0.0, 0.0], [-4.480559, 7.760557, 0.0], [0.0, 0.0, 24.168713]], "positions": [[3.840478, 0.739101, 10.458476], [5.760719, 1.108651, 8.852005], [3.840478, 0.739101, 7.0], [3.200399, 4.065054, 10.458476], [5.120639, 4.434604, 8.852005], [3.200399, 4.065054, 7.0], [0.640079, 1.847752, 10.458476], [2.560319, 2.217302, 8.852005], [0.640079, 1.847752, 7.0], [2.560319, 7.391007, 10.458476], [0.0, 0.0, 8.852005], [2.560319, 7.391007, 7.0], [-0.0, 5.173705, 10.458476], [1.92024, 5.543255, 8.852005], [-0.0, 5.173705, 7.0], [6.400798, 2.956403, 10.458476], [-0.64008, 3.325953, 8.852005], [6.400798, 2.956403, 7.0], [-3.2004, 6.282356, 10.458476], [-1.280159, 6.651906, 8.852005], [-3.2004, 6.282356, 7.0], [5.430639, 0.909101, 13.797476], [6.710798, 2.387302, 15.273481], [5.430639, 0.909101, 17.168713], [2.870319, 3.126403, 13.797476], [4.150479, 4.604604, 15.273481], [2.870319, 3.126403, 17.168713], [-2.250319, 7.561007, 13.797476], [3.510399, 1.278651, 15.273481], [-2.250319, 7.561007, 17.168713], [0.31, 5.343705, 13.797476], [1.59016, 6.821906, 15.273481], [0.31, 5.343705, 17.168713], [-0.33008, 2.017752, 13.797476], [0.95008, 3.495953, 15.273481], [-0.33008, 2.017752, 17.168713], [3.510399, 6.452356, 13.797476], [0.31, 0.17, 15.273481], [3.510399, 6.452356, 17.168713], [6.070719, 4.235054, 13.797476], [-1.610239, 5.713255, 15.273481], [6.070719, 4.235054, 17.168713]]}, "relaxed": {"symbols": ["Se", "Mo", "Te", "Se", "Mo", "Te", "Se", "Mo", "Te", "Se", "Mo", "Te", "Se", "Mo", "Te", "Se", "Mo", "Te", "Se", "Mo", "Te", "S", "W", "Te", "S", "W", "Te", "S", "W", "Te", "S", "W", "Te", "S", "W", "Te", "S", "W", "Te", "S", "W", "Te"], "cell": [[8.961118, 0.0, 0.0], [-4.480559, 7.760557, 0.0], [0.0, 0.0, 24.252687]], "positions": [[3.840208, 0.739778, 10.48871], [5.760075, 1.108402, 8.866024], [3.840351, 0.739198, 7.000498], [3.201854, 4.0685, 10.484259], [5.121553, 4.43458, 8.866831], [3.200374, 4.06501, 7.000444], [0.644724, 1.847521, 10.484139], [2.561162, 2.217845, 8.866328], [0.639907, 1.847634, 7.000582], [2.557256, 7.393686, 10.487378], [-0.000129, -0.000474, 8.867978], [2.560444, 7.390816, 7.000651], [-0.002566, 5.172283, 10.478145], [1.920171, 5.544063, 8.866293], [-7e-06, 5.173667, 7.0], [6.401187, 2.952742, 10.487442], [-0.640143, 3.324643, 8.865986], [6.400777, 2.956487, 7.000457], [-3.20126, 6.280534, 10.488979], [-1.281369, 6.652541, 8.866748], [-3.200518, 6.282503, 7.000854], [5.432372, 0.909568, 13.905508], [6.70987, 2.388082, 15.373103], [5.430431, 0.908875, 17.251719], [2.869077, 3.122147, 13.910918], [4.150492, 4.604825, 15.372253], [2.869968, 3.126579, 17.251942], [-2.248916, 7.562217, 13.905424], [3.510956, 1.277732, 15.372467], [-2.250326, 7.560707, 17.251486], [0.312772, 5.345291, 13.918804], [1.59153, 6.822646, 15.373063], [0.309779, 5.343456, 17.252687], [-0.335054, 2.019511, 13.910474], [0.949889, 3.495458, 15.372525], [-0.32977, 2.017666, 17.251766], [3.511912, 6.4502, 13.907837], [0.310274, 0.169636, 15.370618], [3.510603, 6.452588, 17.251788], [6.06973, 4.236762, 13.907403], [-1.610336, 5.713607, 15.372138], [6.070752, 4.235343, 17.251796]]}}, "notes_on_the_results": {"warnings": ["One barrier is too near zero for this method to settle the type of alignment."]}, "run_times": ["r²SCAN+rVV10 relaxation of a free sheet in VASP, on 9×9 k-points (3 atoms): 276 s on 16 vCPUs (Intel Xeon).", "r²SCAN and HSE06 bands of a free sheet in VASP, on 18×18 k-points, 2 runs (3 atoms): 312 to 421 s each on 16 vCPUs (AMD EPYC, Intel Xeon).", "r²SCAN bands of a free sheet with spin–orbit coupling in VASP, on 36×36 k-points, 2 runs (3 atoms): 406 to 416 s each on 16 vCPUs (Intel Xeon).", "r²SCAN+rVV10 relaxation of a free sheet in VASP, on 10×10 k-points (3 atoms): 247 s on 16 vCPUs (Intel Xeon).", "r²SCAN+rVV10 search for the stack's spacing in VASP, on 3×3 k-points (42 atoms): 2,071 s on 16 vCPUs (Intel Xeon).", "r²SCAN+rVV10 relaxation of the stack in VASP, on 3×3 k-points (42 atoms): 1,382 s on 16 vCPUs (Intel Xeon).", "r²SCAN+rVV10 energy and dipole of the stack in VASP, on 3×3 k-points (42 atoms): 930 s on 16 vCPUs (AMD EPYC).", "r²SCAN+rVV10 energy and dipole of the stack's lower sheet in VASP, on 3×3 k-points (21 atoms): 337 s on 16 vCPUs (AMD EPYC).", "r²SCAN+rVV10 energy and dipole of the stack's upper sheet in VASP, on 3×3 k-points (21 atoms): 437 s on 16 vCPUs (Intel Xeon)."]}